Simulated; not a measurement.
{"formula": "Sr3Sn2O7", "space_group": "Cmcm", "property": "phonon spectrum", "method": {"name": "harmonic phonons by finite displacements in r²SCAN", "program": "Our DFT code for the forces and phonopy 4.13 for the interpolation, with our own scripts for the force constants and sums", "known_error": "In our tests of r²SCAN, 11 of 136 crystals with a measured structure had an imaginary mode, and in 7 crystals whose lowest mode was at 20i to 73i cm⁻¹, VASP's lay within 9 cm⁻¹ of it."}, "notes": ["The force constants are from frozen waves at 6 distinct wavevectors, on a superlattice that is at least 11 Å across.", "The LO–TO splitting is from Born charges and ε∞ found by perturbation theory in our DFT code with r²SCAN.", "The zone's boundary is listed only where a wave doubles the cell.", "The dispersion's lines are in the reciprocal axes of the conventional cell, and run from Γ up to the wave that doubles the primitive cell. A point with * is interpolated, which is least sure for the lowest branches, and can make a real mode imaginary. At ζ = 0 the longitudinal modes have their shift for that direction.", "A negative frequency is an imaginary one.", "Wavevectors q are in the reciprocal axes of the conventional cell.", "The values leave out spin–orbit coupling.", "The remaining notes are on the crystal's structure and ground state.", "The gap in r²SCAN is typically 20 to 30% too narrow, by our tests."], "caution": "Some of these results are doubtful; see the notes after them.", "values": {"has_imaginary_modes": true, "most_imaginary_frequency_cm-1": -55, "most_imaginary_at": "Γ", "highest_frequency_cm-1": 768, "optical_frequencies_at_gamma_cm-1": [-55, -21, 41, 74, 84, 94, 96, 106, 110, 115, 120, 128, 128, 132, 142, 145, 146, 147, 149, 150, 160, 160, 170, 175, 179, 191, 197, 213, 213, 216, 223, 224, 240, 258, 259, 259, 260, 273, 274, 280, 283, 287, 290, 295, 322, 326, 330, 339, 348, 361, 372, 389, 396, 406, 427, 504, 532, 534, 537, 577, 594, 598, 648, 648, 661, 663, 694, 758, 768], "frequencies_at_zone_boundary_cm-1": {"q = (1, 0, 0)": [-52, -37, -27, 47, 49, 59, 79, 90, 90, 90, 107, 108, 110, 123, 126, 126, 129, 130, 131, 143, 145, 155, 157, 159, 163, 177, 190, 192, 193, 197, 197, 214, 223, 225, 225, 237, 258, 259, 260, 264, 271, 276, 279, 286, 287, 290, 298, 323, 325, 346, 352, 359, 369, 384, 397, 408, 418, 426, 506, 530, 534, 537, 594, 595, 648, 648, 654, 661, 663, 720, 758, 768], "q = (1/2, 1/2, 0)": [50, 56, 68, 75, 78, 80, 83, 84, 86, 93, 107, 111, 113, 116, 121, 126, 127, 135, 138, 150, 150, 160, 165, 167, 168, 179, 179, 184, 193, 199, 206, 210, 211, 212, 220, 221, 250, 256, 260, 269, 278, 284, 285, 289, 305, 310, 320, 327, 332, 332, 332, 333, 373, 375, 417, 418, 431, 445, 536, 542, 551, 558, 584, 587, 604, 606, 615, 616, 739, 748, 761, 766], "q = (1, 0, 1/2)": [75, 75, 84, 84, 87, 87, 93, 93, 106, 106, 116, 116, 128, 128, 132, 132, 136, 136, 151, 151, 165, 165, 177, 177, 178, 178, 189, 189, 205, 205, 222, 222, 223, 223, 245, 245, 245, 245, 253, 253, 261, 261, 270, 270, 320, 320, 327, 327, 328, 328, 361, 361, 372, 372, 394, 394, 408, 408, 542, 542, 543, 543, 601, 601, 614, 614, 615, 615, 746, 746, 756, 756], "q = (0, 0, 1/2)": [80, 80, 84, 84, 88, 88, 93, 93, 104, 104, 116, 116, 126, 126, 132, 132, 140, 140, 142, 142, 146, 146, 180, 180, 181, 181, 205, 205, 210, 210, 222, 222, 229, 229, 240, 240, 244, 244, 247, 247, 263, 263, 279, 279, 315, 315, 316, 316, 332, 332, 364, 364, 368, 368, 393, 393, 412, 412, 532, 532, 558, 558, 599, 599, 614, 614, 614, 614, 747, 747, 754, 754], "q = (1/2, 1/2, 1/2)": [83, 83, 91, 91, 95, 95, 96, 96, 102, 102, 109, 109, 112, 112, 123, 123, 134, 134, 139, 139, 147, 147, 167, 167, 189, 189, 193, 193, 209, 209, 229, 229, 234, 234, 243, 243, 261, 261, 265, 265, 282, 282, 286, 286, 300, 300, 307, 307, 326, 326, 338, 338, 397, 397, 400, 400, 434, 434, 520, 520, 543, 543, 595, 595, 653, 653, 654, 654, 722, 722, 741, 741]}, "dispersion_cm-1": {"(ζ, 0, 0)": {"ζ = 0": [-55, -21, 0, 0, 0, 41, 74, 84, 94, 96, 106, 111, 115, 120, 128, 128, 132, 142, 145, 147, 148, 150, 158, 159, 160, 170, 179, 191, 192, 197, 213, 213, 216, 223, 231, 240, 258, 259, 259, 261, 273, 274, 280, 286, 287, 290, 295, 322, 330, 339, 348, 361, 372, 389, 396, 406, 417, 427, 504, 532, 534, 537, 594, 598, 648, 648, 649, 661, 663, 721, 758, 768], "ζ = 1/2*": [-54, -32, 17, 27, 33, 51, 75, 82, 87, 94, 108, 110, 119, 120, 127, 129, 131, 135, 137, 142, 148, 156, 159, 162, 163, 169, 173, 192, 197, 199, 207, 215, 219, 224, 227, 238, 258, 259, 259, 263, 271, 275, 279, 287, 287, 290, 297, 322, 327, 342, 350, 360, 370, 386, 397, 406, 418, 426, 505, 531, 534, 537, 595, 596, 648, 648, 652, 661, 663, 721, 758, 768], "ζ = 1": [-52, -37, -27, 47, 49, 59, 79, 90, 90, 90, 107, 108, 110, 123, 126, 126, 129, 130, 131, 143, 145, 155, 157, 159, 163, 177, 190, 192, 193, 197, 197, 214, 223, 225, 225, 237, 258, 259, 260, 264, 271, 276, 279, 286, 287, 290, 298, 323, 325, 346, 352, 359, 369, 384, 397, 408, 418, 426, 506, 530, 534, 537, 594, 595, 648, 648, 654, 661, 663, 720, 758, 768]}, "(0, ζ, 0)": {"ζ = 0": [-55, -21, 0, 0, 0, 41, 74, 84, 94, 96, 106, 111, 115, 120, 128, 128, 132, 145, 146, 146, 147, 149, 150, 159, 170, 170, 175, 179, 191, 197, 213, 213, 216, 223, 224, 242, 258, 259, 259, 261, 273, 274, 283, 287, 290, 295, 314, 326, 330, 339, 348, 361, 372, 389, 396, 405, 427, 445, 504, 532, 534, 537, 577, 594, 598, 648, 648, 661, 694, 734, 762, 768], "ζ = 1/2*": [50, 56, 69, 74, 78, 80, 85, 86, 87, 89, 105, 107, 115, 120, 124, 126, 127, 133, 139, 147, 150, 161, 166, 168, 168, 178, 182, 184, 192, 199, 206, 206, 212, 215, 220, 221, 250, 255, 260, 269, 278, 282, 285, 292, 300, 313, 320, 329, 329, 330, 333, 334, 372, 376, 416, 420, 430, 446, 535, 545, 546, 560, 584, 587, 603, 607, 615, 616, 739, 748, 761, 767], "ζ = 1": [-52, -37, -27, 47, 49, 59, 79, 90, 90, 90, 107, 108, 110, 123, 126, 126, 129, 130, 131, 143, 145, 155, 157, 159, 163, 177, 190, 192, 193, 197, 197, 214, 223, 225, 225, 237, 258, 259, 260, 264, 271, 276, 279, 286, 287, 290, 298, 323, 325, 346, 352, 359, 369, 384, 397, 408, 418, 426, 506, 530, 534, 537, 594, 595, 648, 648, 654, 661, 663, 720, 758, 768]}, "(0, 0, ζ)": {"ζ = 0": [-54, -21, 0, 0, 0, 41, 74, 84, 94, 96, 111, 115, 120, 128, 128, 132, 142, 145, 146, 147, 149, 150, 157, 159, 160, 170, 175, 179, 191, 201, 213, 213, 217, 223, 224, 240, 259, 259, 261, 273, 274, 280, 283, 287, 290, 295, 322, 326, 330, 339, 348, 361, 372, 389, 396, 399, 406, 427, 504, 532, 534, 537, 577, 594, 598, 648, 661, 663, 694, 728, 758, 768], "ζ = 1/4*": [42, 44, 52, 68, 77, 82, 83, 93, 96, 110, 111, 115, 115, 119, 138, 138, 139, 144, 147, 147, 147, 149, 152, 169, 171, 171, 185, 192, 196, 206, 212, 219, 228, 230, 231, 240, 249, 253, 255, 266, 266, 276, 277, 289, 297, 311, 321, 327, 328, 338, 338, 365, 371, 385, 385, 403, 409, 419, 511, 539, 557, 563, 564, 583, 596, 620, 648, 651, 726, 736, 755, 765], "ζ = 1/2": [80, 80, 84, 84, 88, 88, 93, 93, 104, 104, 116, 116, 126, 126, 132, 132, 140, 140, 142, 142, 146, 146, 180, 180, 181, 181, 205, 205, 210, 210, 222, 222, 229, 229, 240, 240, 244, 244, 247, 247, 263, 263, 279, 279, 315, 315, 316, 316, 332, 332, 364, 364, 368, 368, 393, 393, 412, 412, 532, 532, 558, 558, 599, 599, 614, 614, 614, 614, 747, 747, 754, 754]}}, "density_of_states": {"bin_width_cm-1": 40, "percent_of_modes": [1, 5, 13, 12, 9, 9, 10, 7, 6, 4, 4, 0, 1, 4, 4, 3, 2, 0, 4, 1], "percent_imaginary": 0.2}, "mean_frequency_cm-1": null, "zero_point_energy_meV_per_atom": null, "vibrational_entropy_J_per_K_mol_atoms": null, "isochoric_heat_capacity_J_per_K_mol_atoms": null}, "structure": {"cell": {"a": 20.539, "b": 5.798, "c": 5.722}, "sites": [["Sr", "4c", 0, 0.2468, 0.25], ["Sr", "8g", 0.1868, 0.2387, 0.25], ["Sn", "8g", 0.0985, 0.7489, 0.25], ["O", "4c", 0, 0.6836, 0.25], ["O", "8e", 0.0843, 0, 0], ["O", "8e", 0.3898, 0, 0], ["O", "8g", 0.197, 0.8036, 0.25]], "relaxed_in": "r²SCAN", "starting_structure": "a calculated one from the Materials Project"}, "ground_state": {"method": "r²SCAN", "program": "our DFT code", "energy_above_hull_meV_per_atom": 1, "magnetic_order": "none"}, "notes_on_the_results": {"notes": ["There are imaginary modes at 2 of the 6 wavevectors that were calculated. The lowest calculated mode is 55i cm⁻¹ at Γ. It has 58% of its kinetic energy on O and 42% on Sr. O moves furthest. So the crystal would distort at 0 K, unless zero-point motion prevents it. Heat can make such a structure stable, which harmonic phonons can't show.", "The optical frequencies at Γ are without the shift of the longitudinal modes, which takes none above the highest.", "The sums over the modes don't count as values, since they need every mode to be real. With every imaginary mode, which is 0.2% of all, taken as a real one of the same size, the sums over the zone give a mean frequency of 294 cm⁻¹, a zero-point energy of 54.7 meV per atom, and at 298 K an entropy of 24.4 and a heat capacity of 20.5 J/(K·mol of atoms). The lowest gap in the spectrum runs from 448 to 504 cm⁻¹."]}, "run_times": {"this_property": ["Our DFT code, r²SCAN single point (24 atoms, 72 k-points): 30 s on 4 vCPUs (AMD EPYC).", "Our DFT code, r²SCAN single point, 96 runs: from 12 s (24 atoms, 72 k-points) to 41 s (48 atoms, 36 k-points) on 16 vCPUs (AMD EPYC), summing to 44 min.", "Our DFT code, r²SCAN DFPT permittivity and Born charges with their ground state (24 atoms, 32 k-points, further k-points of its own for the field's response): 32 s on 16 vCPUs (AMD EPYC).", "phonopy, phonon spectrum and thermal properties from given force constants (24 atoms): 7 s on 4 vCPUs (AMD EPYC).", "phonopy, phonon density of states from given force constants (24 atoms): 3 s on 4 vCPUs (AMD EPYC).", "phonopy, phonon dispersion from given force constants (24 atoms): 2 s on 4 vCPUs (AMD EPYC).", "Together these used 12 vCPU-hours."]}}